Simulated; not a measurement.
{"formula": "YAu2Al", "space_group": "P6_3/mmc", "property": "electric field gradients and quadrupole couplings", "method": {"name": "r²SCAN", "program": "dft", "known_error": "These runs use's own PAW data, which differ from the ground state's."}, "notes": ["The gradients are for atoms at rest. Vzz is the tensor's principal value of largest size. A coupling is the size of eQVzz/h, for the isotope's tabulated quadrupole moment Q (Stone, IAEA, INDC(NDS)-0833, 2021).", "Spin–orbit coupling is left out, which can move the gradients at and beside Au. In our tests it moved some heavy elements' by next to nothing, and Bi's in Bi₂Se₃ by over half."], "caution": "Some of these results are doubtful; see the notes after them.", "values": {"sites": {"Y": {"Vzz_1e21_V_per_m2": -3.43, "asymmetry": 0.0}, "Au": {"Vzz_1e21_V_per_m2": 4.11, "asymmetry": 0.0, "Vzz_axis": "along c", "isotope": "197Au", "quadrupole_coupling_size_MHz": 54.4, "highest_NQR_line_MHz": 27.2}, "Al": {"Vzz_1e21_V_per_m2": 3.22, "asymmetry": 0.0, "isotope": "27Al", "quadrupole_coupling_size_MHz": 11.4, "highest_NQR_line_MHz": 3.42}}}, "structure": {"cell": {"a": 4.5, "c": 9.151}, "sites": [["Y", "2c", "1/3", "2/3", 0.25], ["Au", "4f", "1/3", "2/3", 0.5834], ["Al", "2a", 0, 0, 0]], "relaxed_in": "r²SCAN", "starting_structure": "a calculated one from the Alexandria database"}, "ground_state": {"method": "r²SCAN", "program": "dft", "energy_above_hull_meV_per_atom": 16, "magnetic_order": "none"}, "notes_on_the_results": {"notes": ["By Löwdin's projections in the DFT code, Au's d orbitals hold 9.58 electrons, and dxy + dx²−y² − (dxz + dyz)/2 − dz² is −0.02, with z along the axis of Vzz. These counts move charge from anions to cations, so they compare only between sites with like neighbours, and to about 0.03 electron. A positive imbalance makes Vzz more positive, but uneven p orbitals, which aren't counted, often outweigh it.", "The gradient at Au is less sure than the known error says. Those of linear gold(I) were 11 to 38% too small, and those of square-planar gold(III) up to 1.9 mm/s off, most of all where the measured one is near zero.", "At Y and Al, a coarser mesh of k-points may change the gradient by up to a quarter, or by 0.04 × 10²¹ V/m² where it is small."]}, "run_times": {"this_property": ["r²SCAN single point with electric field gradients (8 atoms, 2,916 k-points): 31 s on 4 vCPUs (Intel Xeon).", "r²SCAN single point with electric field gradients on a coarser k-mesh as a check (8 atoms, 1,372 k-points): 28 s on 4 vCPUs (Intel Xeon).", "r²SCAN single point (8 atoms, 726 k-points): 15 s on 4 vCPUs (AMD EPYC).", "Together these used 4.9 vCPU-minutes."]}}